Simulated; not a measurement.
{"series": "dissociative adsorption, as the reaction changes (crystal: AlN; face: (0001)-2×2 with metal adatoms; cover of the other sites: none; at an adatom and the nearest rest atom (bare Al and bare Al))", "what_changes": "the reaction", "about": "These values are gathered from the members' own records, and the series may have further members that aren't given here. A pair of members is compared in the methods that have both. The methods disagree on it if two put it in opposite orders, each by more than any stated margin, and it's otherwise too close to tell if one is within that margin. Signs are counted likewise. A percentage is null where the mean size is within the margin. Agreement between methods doesn't show that they're right.", "quantities": [{"quantity": "the barrier from the lowest earlier minimum on the surface to the saddle, in eV"}, {"quantity": "the largest rise on the whole way from the reactants to the products, any desorption included, in eV"}, {"quantity": "the saddle's energy from the gas, in eV", "methods_and_checks": ["Plane-wave PAW DFT on slabs in the DFT code, with no zero-point terms. A learned potential proposed the structures, r²SCAN+rVV10 converged them, and any other method is a single point on those. This sort of step missed our check against measurements. Against 3 measured activation energies of hydrides' and HCl's sticking on Si(001) and Ge(001), with zero-point terms added and the lowest of our mechanisms for each, r²SCAN+rVV10 was off by 0.33 eV on average (98% of their mean size), and too low in each. On the same structures the error was 0.26 eV (77%) in HSE06-D3(BJ), 0.21 eV (62%) in rev-vdW-DF2, 0.19 eV (57%) in RPBE. An apparent activation energy of sticking is only a rough measure of the saddle's energy from the gas. RPBE has no dispersion term, so can put a state that dispersion binds, as it does a large adsorbed molecule, far too high. The methods' agreement is therefore also counted without it."], "members": [{"member": "AlCl₃(g) → AlCl₂* + Cl*", "note": "Its own record lists a doubt. Its saddle is very loose, or another motion's.", "r²SCAN+rVV10": -2.5, "HSE06-D3(BJ)": -2.89, "rev-vdW-DF2": -2.46, "RPBE": -1.66}, {"member": "C₃H₈(g) → CH(CH₃)₂* + H*", "note": "Its own record lists a doubt. In its lowest product a bond of the surface's own has opened. Its reaction energy is for the product in which CH(CH₃)₂ goes to the Al adatom and H to the Al rest atom, and its other values are for a path on which CH(CH₃)₂ goes to the Al rest atom and H to the Al adatom.", "r²SCAN+rVV10": 0.74, "HSE06-D3(BJ)": 0.62, "rev-vdW-DF2": 0.76, "RPBE": 1.7, "ωB97M-V": 0.89}, {"member": "GaCl₃(g) → GaCl₂* + Cl*", "note": "Its value was withheld."}, {"member": "GeH₄(g) → GeH₃* + H*", "note": "Its own record lists a doubt.", "r²SCAN+rVV10": -0.29, "HSE06-D3(BJ)": -0.5, "rev-vdW-DF2": -0.25, "RPBE": 0.24, "ωB97M-V": -0.28}, {"member": "HCl(g) → Cl* + H*", "note": "No path was found."}, {"member": "N₂H₄(g) → NH₂* + NH₂*", "note": "Its own record lists a doubt.", "r²SCAN+rVV10": -1.43, "HSE06-D3(BJ)": -1.16, "rev-vdW-DF2": -1.27, "RPBE": -0.62}, {"member": "N₂H₄(g) → N₂H₃* + H*", "r²SCAN+rVV10": -1.37, "HSE06-D3(BJ)": -1.32, "rev-vdW-DF2": -1.27, "RPBE": -0.51, "ωB97M-V": -1.13}], "agreement": {"margin": 0.03, "all methods but RPBE": {"on_each_member's_sign": {"agree": 5, "disagree": 0}, "on_each_pair's_order": {"agree": 9, "disagree": 1}}, "all methods": {"on_each_member's_sign": {"agree": 4, "disagree": 1}, "on_each_pair's_order": {"agree": 9, "disagree": 1}}, "HSE06-D3(BJ) against r²SCAN+rVV10": {"on_each_member's_sign": {"agree": 5, "disagree": 0}, "on_each_pair's_order": {"agree": 9, "disagree": 1}, "mean_difference": -0.08, "mean_absolute_difference_as_percent_of_the_mean_size": 16.4, "mean_absolute_difference_in_changes_between_members_as_percent_of_their_mean_size": 20.7}, "rev-vdW-DF2 against r²SCAN+rVV10": {"on_each_member's_sign": {"agree": 5, "disagree": 0}, "on_each_pair's_order": {"agree": 9, "disagree": 0, "too_close_to_tell": 1}, "mean_difference": 0.072, "mean_absolute_difference_as_percent_of_the_mean_size": 5.7, "mean_absolute_difference_in_changes_between_members_as_percent_of_their_mean_size": 4.5}, "ωB97M-V against r²SCAN+rVV10": {"on_each_member's_sign": {"agree": 3, "disagree": 0}, "on_each_pair's_order": {"agree": 3, "disagree": 0}, "mean_difference": 0.133, "mean_absolute_difference_as_percent_of_the_mean_size": 16.7, "mean_absolute_difference_in_changes_between_members_as_percent_of_their_mean_size": 10.9}, "RPBE against r²SCAN+rVV10": {"on_each_member's_sign": {"agree": 4, "disagree": 1}, "on_each_pair's_order": {"agree": 10, "disagree": 0}, "mean_difference": 0.8, "mean_absolute_difference_as_percent_of_the_mean_size": 63.2, "mean_absolute_difference_in_changes_between_members_as_percent_of_their_mean_size": 11.9}}}, {"quantity": "the adsorption energy, in eV", "methods_and_checks": ["Plane-wave PAW DFT on slabs in the DFT code, with no zero-point terms. A learned potential proposed the structures, r²SCAN+rVV10 converged them, and any other method is a single point on those. This sort of step missed our check against measurements. Against 3 measured activation energies of hydrides' and HCl's sticking on Si(001) and Ge(001), with zero-point terms added and the lowest of our mechanisms for each, r²SCAN+rVV10 was off by 0.33 eV on average (98% of their mean size), and too low in each. On the same structures the error was 0.26 eV (77%) in HSE06-D3(BJ), 0.21 eV (62%) in rev-vdW-DF2, 0.19 eV (57%) in RPBE. An apparent activation energy of sticking is only a rough measure of the saddle's energy from the gas. RPBE has no dispersion term, so can put a state that dispersion binds, as it does a large adsorbed molecule, far too high. The methods' agreement is therefore also counted without it."], "members": [{"member": "AlCl₃(g) → AlCl₂* + Cl*", "note": "Its own record lists a doubt.", "r²SCAN+rVV10": -3.25, "HSE06-D3(BJ)": -3.7, "rev-vdW-DF2": -3.09, "RPBE": -2.23}, {"member": "C₃H₈(g) → CH(CH₃)₂* + H*", "note": "Its own record lists a doubt. In its lowest product a bond of the surface's own has opened. Its reaction energy is for the product in which CH(CH₃)₂ goes to the Al adatom and H to the Al rest atom, and its other values are for a path on which CH(CH₃)₂ goes to the Al rest atom and H to the Al adatom.", "r²SCAN+rVV10": -0.3, "HSE06-D3(BJ)": -0.36, "rev-vdW-DF2": -0.25, "RPBE": 0.07, "ωB97M-V": -0.33}, {"member": "GeH₄(g) → GeH₃* + H*", "note": "Its own record lists a doubt.", "r²SCAN+rVV10": -0.53, "HSE06-D3(BJ)": -0.72, "rev-vdW-DF2": -0.46, "RPBE": 0.06, "ωB97M-V": -0.61}, {"member": "N₂H₄(g) → NH₂* + NH₂*", "note": "Its own record lists a doubt. In its adsorbed state the surface is already a radical, so the gas has begun to react.", "r²SCAN+rVV10": -2.1, "HSE06-D3(BJ)": -2.05, "rev-vdW-DF2": -1.81, "RPBE": -1.06}, {"member": "N₂H₄(g) → N₂H₃* + H*", "r²SCAN+rVV10": -2.08, "HSE06-D3(BJ)": -2.17, "rev-vdW-DF2": -1.9, "RPBE": -1.23, "ωB97M-V": -2.07}], "agreement": {"margin": 0.03, "all methods but RPBE": {"on_each_member's_sign": {"agree": 5, "disagree": 0}, "on_each_pair's_order": {"agree": 9, "disagree": 0, "too_close_to_tell": 1}}, "all methods": {"on_each_member's_sign": {"agree": 3, "disagree": 2}, "on_each_pair's_order": {"agree": 8, "disagree": 0, "too_close_to_tell": 2}}, "HSE06-D3(BJ) against r²SCAN+rVV10": {"on_each_member's_sign": {"agree": 5, "disagree": 0}, "on_each_pair's_order": {"agree": 9, "disagree": 0, "too_close_to_tell": 1}, "mean_difference": -0.148, "mean_absolute_difference_as_percent_of_the_mean_size": 10.2, "mean_absolute_difference_in_changes_between_members_as_percent_of_their_mean_size": 15.1}, "rev-vdW-DF2 against r²SCAN+rVV10": {"on_each_member's_sign": {"agree": 5, "disagree": 0}, "on_each_pair's_order": {"agree": 9, "disagree": 0, "too_close_to_tell": 1}, "mean_difference": 0.15, "mean_absolute_difference_as_percent_of_the_mean_size": 9.1, "mean_absolute_difference_in_changes_between_members_as_percent_of_their_mean_size": 7.9}, "ωB97M-V against r²SCAN+rVV10": {"on_each_member's_sign": {"agree": 3, "disagree": 0}, "on_each_pair's_order": {"agree": 3, "disagree": 0}, "mean_difference": -0.0333, "mean_absolute_difference_as_percent_of_the_mean_size": 4.1, "mean_absolute_difference_in_changes_between_members_as_percent_of_their_mean_size": 5.1}, "RPBE against r²SCAN+rVV10": {"on_each_member's_sign": {"agree": 3, "disagree": 2}, "on_each_pair's_order": {"agree": 8, "disagree": 0, "too_close_to_tell": 2}, "mean_difference": 0.774, "mean_absolute_difference_as_percent_of_the_mean_size": 46.9, "mean_absolute_difference_in_changes_between_members_as_percent_of_their_mean_size": 23.7}}}, {"quantity": "the reaction energy, in eV", "methods_and_checks": ["Plane-wave PAW DFT on slabs in the DFT code, with no zero-point terms. A learned potential proposed the structures, r²SCAN+rVV10 converged them, and any other method is a single point on those. This sort of step missed our check against measurements. Against 3 measured activation energies of hydrides' and HCl's sticking on Si(001) and Ge(001), with zero-point terms added and the lowest of our mechanisms for each, r²SCAN+rVV10 was off by 0.33 eV on average (98% of their mean size), and too low in each. On the same structures the error was 0.26 eV (77%) in HSE06-D3(BJ), 0.21 eV (62%) in rev-vdW-DF2, 0.19 eV (57%) in RPBE. An apparent activation energy of sticking is only a rough measure of the saddle's energy from the gas. RPBE has no dispersion term, so can put a state that dispersion binds, as it does a large adsorbed molecule, far too high. The methods' agreement is therefore also counted without it."], "members": [{"member": "AlCl₃(g) → AlCl₂* + Cl*", "note": "Other bonds changed too, so its value isn't this step's."}, {"member": "C₃H₈(g) → CH(CH₃)₂* + H*", "note": "Its own record lists a doubt. In its lowest product a bond of the surface's own has opened. Its reaction energy is for the product in which CH(CH₃)₂ goes to the Al adatom and H to the Al rest atom, and its other values are for a path on which CH(CH₃)₂ goes to the Al rest atom and H to the Al adatom.", "r²SCAN+rVV10": -0.78, "HSE06-D3(BJ)": -0.86, "rev-vdW-DF2": -0.75, "RPBE": -0.28}, {"member": "GaCl₃(g) → GaCl₂* + Cl*", "note": "Other bonds changed too, so its value isn't this step's."}, {"member": "GeH₄(g) → GeH₃* + H*", "note": "Other bonds changed too, so its value isn't this step's."}, {"member": "HCl(g) → Cl* + H*", "note": "Its own record lists a doubt.", "r²SCAN+rVV10": -3.01, "HSE06-D3(BJ)": -3.1, "rev-vdW-DF2": -2.87, "RPBE": -2.26}, {"member": "N₂H₄(g) → NH₂* + NH₂*", "note": "Its own record lists a doubt.", "r²SCAN+rVV10": -5.04, "HSE06-D3(BJ)": -4.97, "rev-vdW-DF2": -4.7, "RPBE": -4.16}, {"member": "N₂H₄(g) → N₂H₃* + H*", "r²SCAN+rVV10": -2.58, "HSE06-D3(BJ)": -2.54, "rev-vdW-DF2": -2.41, "RPBE": -1.64, "ωB97M-V": -2.68}], "agreement": {"margin": 0.03, "all methods but RPBE": {"on_each_member's_sign": {"agree": 4, "disagree": 0}, "on_each_pair's_order": {"agree": 6, "disagree": 0}}, "all methods": {"on_each_member's_sign": {"agree": 4, "disagree": 0}, "on_each_pair's_order": {"agree": 6, "disagree": 0}}, "HSE06-D3(BJ) against r²SCAN+rVV10": {"on_each_member's_sign": {"agree": 4, "disagree": 0}, "on_each_pair's_order": {"agree": 6, "disagree": 0}, "mean_difference": -0.015, "mean_absolute_difference_as_percent_of_the_mean_size": 2.5, "mean_absolute_difference_in_changes_between_members_as_percent_of_their_mean_size": 4.5}, "rev-vdW-DF2 against r²SCAN+rVV10": {"on_each_member's_sign": {"agree": 4, "disagree": 0}, "on_each_pair's_order": {"agree": 6, "disagree": 0}, "mean_difference": 0.17, "mean_absolute_difference_as_percent_of_the_mean_size": 6.0, "mean_absolute_difference_in_changes_between_members_as_percent_of_their_mean_size": 7.3}, "RPBE against r²SCAN+rVV10": {"on_each_member's_sign": {"agree": 4, "disagree": 0}, "on_each_pair's_order": {"agree": 6, "disagree": 0}, "mean_difference": 0.768, "mean_absolute_difference_as_percent_of_the_mean_size": 26.9, "mean_absolute_difference_in_changes_between_members_as_percent_of_their_mean_size": 11.0}}}]}